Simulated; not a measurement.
{"formula": "FrNaPbF6", "space_group": "P312", "property": "relaxed structure and formation energy", "method": {"name": "r²SCAN", "program": "dft", "known_error": "On oxides and halides in our tests, it missed measured formation enthalpies by 0.07 eV per atom and volumes by 1% on average."}, "notes": ["A learned potential took the relaxation's first steps, and DFT finished it. No distortion of lower symmetry was looked for, except any that an order of spins or orbitals brings, so the crystal may be unstable against one.", "The values with spin–orbit coupling rest on a further run, with no atom moved. All the others leave it out. In our tests on four compounds of Pb, formation energies lay 0.12 eV per atom below measured enthalpies on average without the coupling, and 0.03 below with it.", "The hull is built from a list of measured and predicted phases of these elements, in the same method. Most of those were relaxed by a learned potential and then loosely by DFT, which in a few left the potential's cell as it was.", "The formation energy is relative to bcc Fr (a calculated form, as the solid has never been made), bcc Na, fcc Pb and F₂ molecules.", "Our list of phases has no other structure of this formula, so none was compared.", "Nearly all the compounds of Fr from which the hull is built are copies of like elements' compounds, so a missing competing phase is likelier than usual.", "Francium has no stable isotope, so this crystal is radioactive.", "The gap of a halide in r²SCAN is typically 25 to 35% too narrow, by our tests.", "With spin–orbit coupling a gap in r²SCAN is usually too narrow, so it needn't be nearer the real one than the gap without."], "values": {"formation_energy_eV_per_atom": -2.575, "energy_above_hull_meV_per_atom": 23, "band_gap_eV": 4.35, "gap_is_direct": false, "least_direct_gap_eV": 4.42, "density_g_per_cm3": 4.74, "volume_Å3_per_atom": 22.07, "magnetic_order": "none", "formation_energy_with_spin_orbit_eV_per_atom": -2.543, "band_gap_with_spin_orbit_eV": 4.09, "least_direct_gap_with_spin_orbit_eV": 4.16, "dimensions_of_bonding": 3, "is_polar": false, "nearest_neighbours_Å": {"Pb–F": 2.08, "Na–F": 2.31, "Fr–F": 3.08}, "neighbours": {"Fr": "6 F at 3.08 Å [FrF₆ octahedron, angles 80 to 104°]", "Na": "6 F at 2.31 Å [NaF₆ octahedron, angles 73 to 97°]", "Pb": "6 F at 2.08 Å [PbF₆ octahedron, angles 82 to 97°]", "F": "1 Pb at 2.08 Å, 1 Na at 2.31 Å and 1 Fr at 3.08 Å"}, "shortest_distances_of_other_pairs_Å": {"Na–Pb": 3.43}, "lowest_mixture_of_other_formulas": [{"formula": "Fr2PbF6", "space_group": "P-3m1", "share_of_atoms": 0.5, "formation_energy_eV_per_atom": -2.618, "structure_is_by_analogy": true}, {"formula": "Na2PbF6", "space_group": "P4_2/mnm", "share_of_atoms": 0.5, "formation_energy_eV_per_atom": -2.577, "structure_is_by_analogy": true}], "energy_above_that_mixture_meV_per_atom": 23}, "structure": {"cell": {"a": 5.938, "c": 6.505}, "sites": [["Fr", "1a", 0, 0, 0], ["Na", "1d", "1/3", "2/3", 0.5], ["Pb", "1f", "2/3", "1/3", 0.5], ["F", "6l", 0.3981, 0.0285, 0.6815]], "relaxed_in": "r²SCAN", "before_relaxation": {"source": "a guess, made by putting other elements into another crystal's structure, with its cell estimated from like compounds, by learned potentials and a fit to DFT's volumes", "space_group": "P312", "cell": {"a": 6.01, "c": 6.29}, "sites": [["Fr", "1a", 0, 0, 0], ["Na", "1d", "1/3", "2/3", 0.5], ["Pb", "1f", "2/3", "1/3", 0.5], ["F", "6l", 0.3971, 0.0286, 0.6887]]}}, "notes_on_the_results": {"notes": ["Through its 6 F, Na shares edges with 3 Pb. Through its 6 F, Pb shares edges with 3 Na. That count leaves out Fr.", "The relaxed crystal is itself among the listed phases, one built by analogy with a form of CsNaPbF₆.", "No moments survive from a start with parallel spins.", "The band gap is indirect, from a point near k = (0.32, 0.32, 0.32) to Γ. The least direct gap lies at Γ. Here k is in the reciprocal axes of the conventional cell."]}, "run_times": {"relaxation_and_ground_state": ["The learned potential PET-MAD, first guess at the structure, which DFT may not use (9 atoms): 16 s on 4 vCPUs (AMD EPYC).", "r²SCAN single point, 3 runs (9 atoms): from 5 s (48 k-points) to 39 s (4×4×4 k-mesh, spin-polarised) on 4 vCPUs, summing to 71 s.", "r²SCAN relaxation (9 atoms, 4×4×4 k-mesh, 7 steps): 65 s on 4 vCPUs (Intel Xeon).", "r²SCAN single point with band energies, 3 runs (9 atoms, 4×4×4 k-mesh): from 13 s (bands at 34 k-points) to 31 s (bands at 63 k-points) on 4 vCPUs, summing to 60 s.", "r²SCAN+SOC single point with band energies (9 atoms, 48 k-points, bands at 11 k-points): 52 s on 4 vCPUs (Intel Xeon).", "r²SCAN+SOC single point with band energies (9 atoms, 48 k-points, with a search for the band edges over many further k-points): 66 s on 16 vCPUs (Intel Xeon).", "Together these used 35 vCPU-minutes."]}}